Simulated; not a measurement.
{"formula": "Y6GeTe2S3", "space_group": "C2/m", "property": "relaxed structure and formation energy", "method": {"name": "r²SCAN", "program": "dft", "known_error": "On compounds other than oxides and halides in our tests, it missed measured formation enthalpies by 0.06 eV per atom and volumes by 1.6% on average. Its competing phases and elements may have used any of our builds. Put on one zero, their energies agreed within 0.13 meV per atom in nine of ten, but about one magnetic run in fifty ended in another state."}, "notes": ["A learned potential took the relaxation's first steps, and DFT finished it. No distortion of lower symmetry was looked for, except any that an order of spins or orbitals brings, so the crystal may be unstable against one.", "The values with spin–orbit coupling rest on a further run, with no atom moved. All the others leave it out.", "The hull is built from a list of measured and predicted phases of these elements, in the same method. Most of those were relaxed by a learned potential and then loosely by DFT, which in a few left the potential's cell as it was.", "In our tests the cohesive energies of 22 transition metals missed by 0.4 eV per atom on average, and a compound carries its elements' errors in proportion.", "The states at the Fermi level are averaged over about 0.1 eV.", "A label such as Y1 counts that element's sites, in the structure's order.", "The formation energy is relative to hcp Y (ferromagnetic in r²SCAN, unlike the real metal; the moments lower that metal by about 40 meV per Y atom), diamond Ge, trigonal Te and orthorhombic S₈.", "Our list of phases has no other structure of this formula, so none was compared."], "values": {"formation_energy_eV_per_atom": -1.848, "energy_above_hull_meV_per_atom": 48, "cohesive_energy_eV_per_atom": 5.35, "band_gap_eV": 0.0, "states_at_fermi_level_per_eV_per_atom": 0.36, "unenhanced_sommerfeld_coefficient_mJ_per_K2_per_mol_of_atoms": 0.85, "density_g_per_cm3": 5.39, "volume_Å3_per_atom": 24.58, "magnetic_order": "none", "formation_energy_with_spin_orbit_eV_per_atom": -1.845, "band_gap_with_spin_orbit_eV": 0.0, "states_at_fermi_level_with_spin_orbit_per_eV_per_atom": 0.36, "dimensions_of_bonding": 3, "is_polar": false, "nearest_neighbours_Å": {"Y–S": 2.75, "Y–Ge": 2.86, "Y–Te": 3.08}, "neighbours": {"Y1": "3 S (2 at 2.81 and 1 at 2.97 Å), 1 Ge at 2.87 Å, 2 Te at 3.08 Å and 1 Y at 3.62 Å", "Y2": "3 S (1 at 2.75, 1 at 2.76 and 1 at 2.90 Å), 1 Ge at 2.86 Å and 2 Te at 3.08 Å", "Ge": "6 Y (4 at 2.86 and 2 at 2.87 Å) [octahedron, angles 83 to 97°]", "Te": "6 Y at 3.08 Å", "S1": "6 Y (4 at 2.75 and 2 at 2.97 Å)", "S2": "6 Y (2 at 2.76, 2 at 2.81 and 2 at 2.90 Å)"}, "lowest_mixture_of_other_formulas": [{"formula": "Y4GeS3", "space_group": "I4/mmm", "share_of_atoms": 0.4, "formation_energy_eV_per_atom": -2.038, "structure_is_by_analogy": true}, {"formula": "Y2TeS", "space_group": "P6_3/mmc", "share_of_atoms": 0.4, "formation_energy_eV_per_atom": -1.946, "structure_is_by_analogy": true}, {"formula": "Y3GeTe2", "space_group": "C2/m", "share_of_atoms": 0.2, "formation_energy_eV_per_atom": -1.51, "structure_is_by_analogy": true}], "energy_above_that_mixture_meV_per_atom": 48}, "structure": {"cell": {"a": 7.137, "b": 12.337, "c": 7.11, "beta": 109.56}, "sites": [["Y", "4i", 0.2155, 0, 0.7248], ["Y", "8j", 0.2449, 0.1542, 0.2737], ["Ge", "2a", 0, 0, 0], ["Te", "4g", 0, 0.3344, 0], ["S", "2d", 0, 0.5, 0.5], ["S", "4h", 0, 0.1746, 0.5]], "relaxed_in": "r²SCAN", "before_relaxation": {"source": "a calculated one from the Alexandria database", "space_group": "C2/m", "cell": {"a": 7.141, "b": 12.322, "c": 7.148, "beta": 109.43}, "sites": [["Y", "4i", 0.2157, 0, 0.7237], ["Y", "8j", 0.246, 0.1551, 0.2756], ["Ge", "2a", 0, 0, 0], ["Te", "4g", 0, 0.3345, 0], ["S", "2d", 0, 0.5, 0.5], ["S", "4h", 0, 0.1741, 0.5]]}}, "notes_on_the_results": {"notes": ["Through its 2 Te and 3 S, each Y shares edges with 8 Y, and corners with 9 Y (Y–S/Te–Y 86 to 180°). That count leaves out Ge.", "No lower state came from starting with parallel spins."]}, "run_times": {"relaxation_and_ground_state": ["The learned potential PET-MAD, first guess at the structure, which DFT may not use (12 atoms): 9 s on 4 vCPUs (Intel Xeon).", "r²SCAN single point, 2 runs (12 atoms): 16 s (5×5×5 k-mesh, light settings) and 20 s (32 k-points, spin-polarised) on 4 vCPUs (AMD EPYC).", "r²SCAN single point, 3 runs (12 atoms): from 11 s (288 k-points) to 13 s (5×5×5 k-mesh, spin-polarised, light settings) on 16 vCPUs (AMD EPYC), summing to 35 s.", "r²SCAN relaxation (12 atoms, 135 k-points, 5 steps): 14 s on 16 vCPUs (AMD EPYC).", "r²SCAN single point with band energies (12 atoms, 180 k-points, bands at 260 k-points): 21 s on 16 vCPUs (AMD EPYC).", "r²SCAN single point with density of states (12 atoms, 4×4×4 k-mesh, 8×8×8 k-mesh for the density of states): 12 s on 16 vCPUs (AMD EPYC).", "r²SCAN+SOC single point with density of states (12 atoms, 4×4×4 k-mesh, 8×8×8 k-mesh for the density of states): 50 s on 16 vCPUs (AMD EPYC).", "Together these used 38 vCPU-minutes."]}}